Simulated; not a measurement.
{"material": "amorphous Ge₈S₅₆Se₃₆", "nominal_atomic_percent": {"Ge": 8.0, "S": 56.0, "Se": 36.0}, "how_its_cells_were_made": "A learned potential (a NEP) cooled 6 melts of about 100 atoms (starting temperature 1200 K) at 0.7 K/ps, under 0.3 GPa, and another, PET-MAD, annealed them. VASP, in r²SCAN+rVV10 without spin, then relaxed each glass's atoms and volume at 0 K. The melts were cooled under a load, which was chosen to bring six trial glasses near their measured densities. So fast a quench leaves more disorder than a real glass has, and the composition may really crystallise or unmix.", "cell": "Number 6 of 6. One cell's values scatter about the glass's.", "atoms_in_the_cell": {"Ge": 8, "S": 56, "Se": 36}, "structure": {"method": "A learned potential's quench, last relaxed in r²SCAN+rVV10 by our DFT code.", "cubic_cell_side_angstrom": 14.284, "positions_angstrom": {"Ge": [[8.84, 1.83, 1.95], [2.33, 14.08, 7.2], [12.34, 6.54, 1.41], [3.63, 2.96, 12.02], [10.64, 9.1, 2.94], [10.39, 0.6, 4.66], [2.92, 8.95, 11.46], [1.69, 5.44, 10.56]], "S": [[8.67, 10.14, 2.61], [0.61, 14.2, 2.85], [9.49, 3.48, 7.38], [0.08, 5.32, 8.96], [0.92, 0.02, 9.0], [13.38, 1.41, 13.53], [11.87, 10.38, 4.35], [2.39, 1.74, 6.06], [5.48, 0.42, 12.94], [7.47, 13.02, 5.2], [5.93, 7.6, 10.51], [13.19, 12.65, 0.48], [9.21, 3.44, 9.45], [2.19, 7.53, 6.43], [3.8, 7.42, 3.2], [9.34, 10.76, 6.89], [13.12, 13.4, 2.46], [12.16, 14.07, 13.7], [7.13, 1.02, 11.85], [7.63, 3.66, 6.51], [7.65, 9.87, 6.23], [1.53, 3.64, 11.91], [11.04, 5.07, 0.29], [7.39, 8.63, 3.18], [8.96, 6.72, 10.48], [6.21, 6.72, 6.52], [3.93, 11.73, 13.89], [7.08, 11.11, 9.67], [0.1, 5.87, 0.76], [9.41, 13.54, 10.04], [3.5, 5.0, 0.34], [4.4, 13.59, 7.91], [0.35, 1.96, 9.0], [12.25, 6.29, 3.63], [12.87, 12.14, 11.07], [6.63, 2.05, 2.1], [4.92, 4.04, 10.5], [4.22, 5.4, 3.53], [1.15, 7.59, 1.09], [3.81, 0.72, 11.78], [9.57, 1.89, 14.09], [0.55, 2.02, 2.16], [13.14, 2.27, 1.18], [13.08, 6.87, 9.31], [7.67, 13.0, 9.08], [13.48, 1.18, 5.83], [2.95, 4.45, 2.23], [9.31, 5.92, 13.94], [6.36, 11.45, 11.56], [7.44, 5.42, 5.48], [2.25, 12.47, 0.37], [4.69, 3.43, 13.95], [11.0, 13.32, 8.76], [9.5, 3.51, 3.3], [9.7, 14.18, 2.64], [2.84, 10.77, 7.37]], "Se": [[6.01, 14.2, 2.02], [1.61, 7.64, 3.28], [12.25, 13.64, 5.57], [7.66, 5.52, 1.14], [3.48, 4.94, 9.1], [8.01, 2.8, 12.83], [1.69, 10.79, 1.79], [5.1, 6.71, 12.34], [14.0, 10.54, 11.93], [10.4, 4.99, 10.4], [11.97, 8.85, 0.99], [11.15, 9.62, 6.29], [10.13, 6.95, 3.79], [4.77, 1.41, 8.55], [1.52, 12.12, 6.1], [11.34, 2.76, 4.3], [7.49, 10.2, 12.99], [3.6, 9.28, 6.0], [9.71, 11.0, 12.78], [8.51, 0.44, 6.14], [4.18, 8.58, 9.5], [14.2, 8.72, 8.79], [6.69, 7.62, 1.32], [4.38, 8.75, 13.34], [0.21, 8.41, 6.47], [12.05, 11.41, 9.06], [5.62, 13.77, 4.3], [1.25, 7.3, 11.95], [12.8, 2.14, 7.71], [7.41, 8.13, 7.68], [10.84, 9.07, 12.14], [4.51, 2.38, 6.44], [1.93, 11.06, 11.09], [10.08, 8.54, 9.96], [5.2, 11.12, 1.5], [3.53, 11.47, 3.09]]}}, "density": {"method": "The volume that VASP's r²SCAN+rVV10 gave after the learned potential's quench.", "known_error": "It was about 4% under the measured density in 32 chalcogenide glasses and films.", "g_per_cm3": 2.97}, "thermal_conductivity": {"method": "Calculated by the harmonic theory of Allen and Feldman, in r²SCAN+rVV10 without spin, by our plane-wave PAW DFT code. That relaxed the cell's atoms again at its volume, to 0.003 eV/Å, and found its force constants by perturbation theory, at 300 eV and Γ. They were interpolated to 4×4×4 wavevectors, with the long-ranged forces of the Born charges. A mode's diffusivity sums its couplings to the others by the heat flux, and we gave that sum's delta function a Gaussian's standard deviation of 0.52 meV, which is four spacings of the lower half of the modes. The modes have Bose–Einstein statistics, and the structure is frozen at every temperature. Anharmonicity, the long free paths of sound waves, any electrons' heat and a film's interfaces are left out.", "known_error": "It usually reads low, and it failed its check on changes. For about 35 chalcogenide glasses and films at room temperature, it gave a median of about 0.75 of the measured value, and 0.6 to 1.15 for eight in ten. Most bulk selenides read about 0.7, as did Ge₂Sb₂Te₅, the best-measured film, while one laboratory's films and two Te-rich glasses mostly read high. It followed the changes among bulk Ge–Ga–Se glasses, but among like tellurides it did worse than assuming none. Other temperatures are unchecked, and many such glasses soften or crystallise below 600 K.", "at_300_k_w_per_m_k": 0.116, "along_x_y_and_z_at_300_k_w_per_m_k": [0.121, 0.112, 0.116], "by_temperature_w_per_m_k": {"100 K": 0.107, "150 K": 0.112, "200 K": 0.114, "250 K": 0.116, "300 K": 0.116, "400 K": 0.117, "500 K": 0.117, "600 K": 0.117}}, "dielectric_response": {"method": "Perturbation theory in r²SCAN+rVV10 by our DFT code, on one shifted k-point, with the ions' part from the harmonic modes at Γ. One soft mode can dominate that part in a cell.", "known_error": "These weren't checked against measurements, and defect levels in a quenched cell's gap can inflate them. In 99 chalcogenide cells the electronic constant was a median 6% above that of a method in VASP, and the static one 9%.", "electronic_dielectric_constant": 5.11, "static_dielectric_constant": 5.96, "mean_born_charges_e": {"Ge": 2.14, "S": -0.28, "Se": -0.04}}, "run_times": ["r²SCAN+rVV10 relaxation, perturbation theory with a field and Allen–Feldman sums in our DFT code (100 atoms): 744 s on 16 vCPUs (AMD EPYC)."]}